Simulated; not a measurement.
{"formula": "HgS2O7", "space_group": "P2_1/c", "property": "lattice thermal conductivity", "of": {"temperature_K": 300}, "method": {"name": "the phonons' Boltzmann equation with three-phonon, four-phonon and isotope scattering, and wave-like tunnelling between branches, on forces from r²SCAN", "program": "The DFT code, phono3py 4.13 and FourPhonon 1.3, with our own scripts for the force constants", "known_error": "In our tests near 300 K, some in PBEsol, crystals that were too anharmonic for this method or had imaginary modes came out at 0.3 to 4 times the measured value."}, "notes": ["The crystal is taken as perfectly ordered, and any mixing of its elements on one kind of site, as in a solid solution, would usually lower the conductivity, and greatly if their masses differ widely.", "Wavevectors q are in the reciprocal axes of the conventional cell.", "The values leave out spin–orbit coupling.", "The remaining notes are on the crystal's structure and ground state.", "The gap in r²SCAN is typically 20 to 30% too narrow, by our tests."], "caution": "Some of these results are doubtful; see the notes after them.", "structure": {"cell": {"a": 5.225, "b": 13.029, "c": 9.611, "beta": 120.54}, "sites": [["Hg", "4e", 0.1398, 0.1573, 0.326], ["S", "4e", 0.2647, 0.6777, 0.5944], ["S", "4e", 0.3632, 0.0196, 0.6915], ["O", "4e", 0.0176, 0.1687, 0.0547], ["O", "4e", 0.2049, 0.5159, 0.2699], ["O", "4e", 0.2233, 0.1068, 0.5853], ["O", "4e", 0.2467, 0.7383, 0.7168], ["O", "4e", 0.3161, 0.5598, 0.6614], ["O", "4e", 0.4504, 0.5615, 0.1202], ["O", "4e", 0.4821, 0.2023, 0.9225]], "relaxed_in": "r²SCAN", "starting_structure": "a calculated one from the Materials Project"}, "values": {"conductivity_W_per_m_K": null}, "ground_state": {"method": "r²SCAN", "program": "dft", "energy_above_hull_meV_per_atom": 0, "magnetic_order": "none"}, "notes_on_the_results": {"notes": ["The conductivity isn't settled, since the calculation gives its phonons a mean width of 13.0% of their frequencies, which is too wide for the method, whose limit is 8%. That width may be the method's error, since the crystal has stiff bonds, with phonons up to 1311 cm⁻¹, and where such bonds swing, as in a molecular ion, this method can overstate four-phonon scattering. Without four-phonon scattering, whose calculated rates are unsure once they are so high, the mean width would be 5.8%. The fitted force constants give no imaginary phonon.", "The solution itself came to 0.64 W/(m K), as a mean over directions. That and the figures below may be far off, and count as no values. In our tests, crystals that were too anharmonic mostly came out at 0.4 to 0.9 times their measured conductivities, but CuI at 4 times. The force constants were fitted to the forces in 70 randomly displaced supercells, with Born charges found by perturbation theory with r²SCAN.", "By direction, the solution came to 0.67 W/(m K) along a, 0.63 along b and 0.58 along c, and its principal values are 0.58, 0.63 and 0.70. The lowest lies along c.", "The heat capacity is 1.93 MJ/(m³ K). In displacements as large as classical thermal motion's, the cubic forces are 14% of the harmonic ones. The strongest bonds set that figure, which says little of a loosely held atom. Over all the modes, most of which carry little heat, the phonons' widths are on average 13.0% of their frequencies, and would be 5.8% without four-phonon scattering. Four-phonon collisions make 40% of the scattering of those that carry the heat.", "Half of the heat is carried by phonons below 23 cm⁻¹, and nine tenths below 240, in a spectrum that reaches 1311 and whose widest gap runs from 796 to 1021. Half is carried by free paths of over 4.7 nm, in modes that hold 0.68% of the heat capacity. Half is carried by phonons that are faster than 1.3 km/s, and half by those that live longer than 3.9 ps. These medians follow whichever modes still carry the heat, so more scattering can raise them.", "By frequency, in steps of 100 cm⁻¹ from zero, the shares of the heat are 81, 7, 2, 1, 0 and 5%, with 3% above 600. By branch, counted from the lowest at each wavevector, the first 6 carry 27, 26, 9, 4, 2 and 1%, and the other 114 together 31%.", "These are the 8 modes with the largest shares of the heat on this mesh of 105 wavevectors, each with its number of equivalent wavevectors, its frequency, speed and lifetime, and their joint share: branch 2 at q = (0, 0, 1/5), ×2, 12 cm⁻¹, 1.6 km/s, 21 ps, 5.6%; branch 1 at q = (1/7, 1/3, −1/5), ×4, 18 cm⁻¹, 1.7 km/s, 6.0 ps, 3.9%; branch 1 at q = (0, 0, 1/5), ×2, 11 cm⁻¹, 1.6 km/s, 14 ps, 3.7%; branch 1 at q = (1/7, 0, −1/5), ×2, 13 cm⁻¹, 1.7 km/s, 9.6 ps, 3.6%; branch 2 at q = (1/7, 1/3, 0), ×4, 20 cm⁻¹, 1.4 km/s, 8.6 ps, 3.4%; branch 2 at q = (1/7, 0, −1/5), ×2, 13 cm⁻¹, 1.6 km/s, 9.4 ps, 3.0%; branch 3 at q = (1/7, 0, −1/5), ×2, 25 cm⁻¹, 2.4 km/s, 4.0 ps, 2.9%; branch 2 at q = (1/7, 1/3, −1/5), ×4, 19 cm⁻¹, 1.3 km/s, 7.6 ps, 2.8%. The modes nearest Γ also stand for the longer waves that the mesh misses, so their shares, and those of the lowest frequencies, depend on the mesh. The four-phonon rates are sampled at random, so the lifetime and share of a mode that is scattered mostly that way can be far off.", "It would be 28% higher without four-phonon scattering, the same with one isotope of each element, and the same by relaxation times. Tunnelling between modes gives 67% of it, or 0.43 W/(m K), which is left out of the shares of the heat above. Our own correction for the longest sound waves, which phono3py's mesh samples poorly, gives 6% of the conductivity. In grains of 100 nm, whose walls scatter every phonon, it is 0.62 W/(m K), or 97% as much. That includes 0.43 W/(m K) of tunnelling, which was calculated again with the walls' scattering added to the modes' widths. Of the heat in those grains, tunnelling aside, half is carried below 25 cm⁻¹ and nine tenths below 351, and the lowest three branches carry 59%. With tunnelling, the conductivity within such a grain is 0.65 W/(m K) along a, 0.62 along b and 0.57 along c. Tunnelling isn't calculated again for the mean values without four-phonon scattering and with one isotope of each element, but is held at 0.43 W/(m K).", "By the fitted force constants, the lowest optical mode at Γ is 30 cm⁻¹, with 63% of its kinetic energy on Hg and 27% on O; and the lowest mode of the waves that double the cell, at q = (0, 1/2, 0), is 14 cm⁻¹, moving the atoms mostly along c, with 52% of its kinetic energy on Hg, 31% on O and 16% on S. Under 40 cm⁻¹ the fit can be off by tens of cm⁻¹, and can hide a weak instability. A mode can be low because its atoms are heavy, so these shares needn't show which atom is held most loosely.", "At 300 K its phonons are strongly damped. Heat then also shifts their frequencies, which is left out, and can change the value by a third or more. The widths and the four-phonon share may be too high, and the conductivity too low, since the crystal has stiff bonds, with phonons up to 1311 cm⁻¹, and where such bonds swing, as in a molecular ion, this method can overstate four-phonon scattering.", "In its harmonic spectrum, by frozen waves, a mode at Γ or on the zone's boundary is too soft, beside the calculation's noise, to be sure of its frequency or that it's real."]}, "run_times": {"this_property": ["Drawing of randomly displaced supercells: 4 s on 4 vCPUs (Intel Xeon).", "r²SCAN single point, 74 runs: from 11 s (120 atoms, 2 k-points) to 69 s (200 atoms, 4 k-points) on 16 vCPUs (Intel Xeon), summing to 37 min.", "r²SCAN DFPT permittivity and Born charges with their ground state (40 atoms, 24 k-points, further k-points of its own for the field's response): 24 s on 16 vCPUs (AMD EPYC).", "phono3py and FourPhonon, phonon Boltzmann transport with three-phonon scattering and randomly sampled four-phonon processes, after a fit of force constants to given forces (40 atoms, 105 three-phonon q-points): 15 min on 16 vCPUs (AMD EPYC).", "Together these used 14 vCPU-hours."]}}